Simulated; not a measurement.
{"formula": "ZrCrGe", "space_group": "Pnma", "property": "magnetic moments under pressure", "method": {"name": "r²SCAN, from cells of slightly less and more volume with the shape and atoms relaxed, at 0 K", "program": "dft", "known_error": "In our tests of r²SCAN on three strongly magnetic metals, the net moment's fall with pressure was within 12% of the measured one in two of them, but three times too small in YFe₂, and in 29 crystals whose d ln m/d ln V was 1 or more, another meta-GGA found no magnetic order in half, and typically differed by a factor of two in the rest."}, "notes": ["r²SCAN can give V, Cr or Mn moments that are too large, or that the real metal lacks, and may then make it far too soft. In one test, on ten metals in which a third or more of the atoms were of those elements and had at least 1 μB, three bulk moduli were 24 to 43% below the measured ones, and the rest within 18%.", "The remaining notes are on the crystal's structure and ground state.", "r²SCAN puts the magnetic metals Cr, Fe and Co too low in energy beside many of their compounds, so one that has been made can seem unstable, most of all where that element is among its competing phases.", "r²SCAN can give a metal moments that are too large, or that the real one lacks, and can choose the wrong order.", "r²SCAN's large moments on Cr made several metals' volumes over 5% too large in our tests."], "structure": {"cell": {"a": 6.789, "b": 3.791, "c": 8.035}, "sites": [["Zr", "4c", 0.0346, 0.25, 0.1706], ["Cr", "4c", 0.1296, 0.25, 0.5575], ["Ge", "4c", 0.2591, 0.25, 0.8627]], "relaxed_in": "r²SCAN", "starting_structure": "a calculated one from the Alexandria database"}, "values": {"log_moment_slope_with_log_volume": 1.1, "hydrostatic_bulk_modulus_GPa": 121}, "ground_state": {"method": "r²SCAN", "program": "dft", "energy_above_hull_meV_per_atom": 22, "magnetic_order": "antiferromagnetic"}, "notes_on_the_results": {"notes": ["With 2% less and more volume (steps of 0.02 in ln V), and the shape and atoms relaxed, in the same magnetic order, the pressure changes by +2.52 and −2.32 GPa, which is a bulk modulus of 121 GPa. Each 1% of volume changes a by 0.29%, b by 0.42% and c by 0.29%.", "The integral of the spin density's size, which is 1.26 μB per atom, changes by −2.25% when squeezed and by +2.14% when stretched, so d ln m/d ln V is 1.10.", "The remaining notes are on the crystal's structure and ground state.", "The crystal lies 22 meV per atom above another structure of this formula, one built by analogy with a form of ZrVGe, in space group I4/mmm."]}, "run_times": {"this_property": ["r²SCAN relaxation in a fixed cell, 6 runs (12 atoms, 420 k-points, spin-polarised): from 39 s to 67 s (both of those: 2 steps) on 16 vCPUs, summing to 5.2 min."]}}